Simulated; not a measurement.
{"formula": "Bi2Se3", "space_group": "R-3m", "property": "a dopant's or impurity's charge states, levels and formation energy", "of": {"defect": "Mn on Bi's site"}, "series": ["Guests on Bi's site in Bi2Se3 (R-3m)", "Mn on Bi's site in different crystals"], "results": {"r²SCAN+rVV10": {"method": {"name": "r²SCAN+rVV10 supercell at one k-point, searched from several starting structures in PBEsol, corrected for its size, and set against HSE06's band edges, with the energies of the states that are stable or nearly so from a larger supercell of 95 atoms at four k-points", "program": "VASP 6.6.1 for the supercells and the alignment of the band edges, and our DFT code for the host's permittivities, gap in HSE06 and competing phases, with our own scripts for the search, the relaxations and the size correction", "known_error": "As it's run here, against 45 measured levels of 3d metals on a site (19 in Si or Ge), this method was 0.21 eV off on average, or 17% of the gap (101% at worst), and mostly too high, where guessing mid-gap is 24% off. Any that it didn't find in the gap (8) count as at its edge. That missed our pass mark, since it often mistook the change from one guest to another. As it's run here, 30 levels of 3d metals were 0.19 eV from measured ones on average, or 22% of their mean depth, and mostly too high. Any that it didn't find in the gap (1) count as at its edge. For impurities of all sorts it missed our pass mark in Ge, since it lacked over a fifth of the levels and it often mistook the change from one guest to another: 29 levels were 24% of the gap off on average, and mostly too high. The tests of the method as it's run here weren't blind: the calculation, and our rules for which values count, were refined after results on those cases had been seen, though nothing was fitted to them. With earlier builds and no larger supercell, a blind test passed our mark on 28 levels of Ti to Cu, nearly all in tetrahedral semiconductors, whose depths were 0.18 eV from measured ones on average (21% of the mean depth), though both in gaps of over 3.5 eV were 0.8 eV too high. Formation energies were checked only for 8 interstitial 3d metals in Si, and were 0.43 eV (16%) from measured ones on average, and mostly too low.", "formation_energies": "They are VASP's, all lowered by 0.01 eV, which is our DFT code's difference from it on single points at a charge of −1, each with its own elements. That is because VASP's PAW files here are lighter."}, "values": {"host_band_gap_in_HSE06_eV": 0.81, "stable_charges": [1, 0, -1], "transition_levels": [{"charges": "+1/0", "above_valence_band_eV": 0.02, "below_conduction_band_eV": 0.79}, {"charges": "0/-1", "above_valence_band_eV": 0.1, "below_conduction_band_eV": 0.71}], "formation_energy_with_fermi_level_at_valence_band_top_eV": {"+1": 0.72, "0": 0.74, "-1": 0.84}, "formation_energy_with_fermi_level_in_mid_gap_eV": 0.44, "growth_for_these_energies": {"favours_the_defect": "most", "chemical_potentials_from_elements_at_0_K_eV": {"Mn": -1.79, "Bi": -0.8}, "in_equilibrium_with": ["solid MnSe₂ (structure by analogy)", "solid MnSe from the Materials Project"]}, "unpaired_electrons": {"+1": 3, "0": 4, "-1": 5}}, "bader_charges": {"method": "Bader's partition of r²SCAN+rVV10's density in our DFT code, on VASP's structures and spins, in units of e. They are usually much smaller than formal charges.", "by_the_cell's_charge": {"+1": {"guest": 1.19, "atom_that_it_replaces": 1.11, "nearest_neighbours": [{"element": "Se", "count": 6, "mean_charge": -0.73, "in_the_perfect_crystal": -0.78}]}, "0": {"guest": 1.2, "atom_that_it_replaces": 1.11, "nearest_neighbours": [{"element": "Se", "count": 6, "mean_charge": -0.79, "in_the_perfect_crystal": -0.78}]}, "−1": {"guest": 1.16, "atom_that_it_replaces": 1.11, "nearest_neighbours": [{"element": "Se", "count": 6, "mean_charge": -0.85, "in_the_perfect_crystal": -0.78}]}}}, "second_code": {"method": "Our DFT code repeated the stable states in r²SCAN+rVV10 as single points on VASP's structures and spins, with its own PAW files and its own energies of the elements. It then searched each for a lower electronic state, with the spin free and the atoms held. The structures, the band edges, any change in a larger supercell and any hydrogen-like estimate are taken from the first calculation, so those aren't checked.", "levels_above_valence_band": {"(+1/0)": {"VASP_eV": 0.02, "dft_eV": 0.04, "difference_as_percent_of_the_gap": 2.2}, "(0/−1)": {"VASP_eV": 0.1, "dft_eV": 0.12, "difference_as_percent_of_the_gap": 2.2}}, "formation_energy_from_the_elements_in_mid_gap": {"VASP_eV": -0.54, "dft_eV": -0.55, "difference_as_percent": -1.8}, "search_by_charge": {"+1": "It found no state more than 0.05 eV lower.", "0": "It found no state more than 0.05 eV lower.", "−1": "It found no state more than 0.05 eV lower."}}}, "HSE06": {"method": {"name": "HSE06 supercell at one k-point, with the atoms relaxed from where r²SCAN+rVV10 left them after a search in PBEsol, and corrected for its size, with r²SCAN+rVV10's changes of energy in a larger supercell of 95 atoms at four k-points", "program": "Our DFT code, after the semilocal runs in VASP 6.6.1, with our own scripts for the search, the relaxations and the size correction", "known_error": "As it's run here, against 45 measured levels of 3d metals on a site (19 in Si or Ge), this method was 0.18 eV off on average, or 16% of the gap (101% at worst), where guessing mid-gap is 24% off. Any that it didn't find in the gap (7) count as at its edge. That missed our pass mark, since it often mistook the change from one guest to another. As it's run here, 30 levels of 3d metals were 0.18 eV from measured ones on average, or 21% of their mean depth. Any that it didn't find in the gap (5) count as at its edge. For impurities of all sorts it missed our pass mark in Ge, since it lacked over a fifth of the levels and it often mistook the change from one guest to another: 30 levels were 24% of the gap off on average, and mostly too high. The tests of the method as it's run here weren't blind: the calculation, and our rules for which values count, were refined after results on those cases had been seen, though nothing was fitted to them."}, "values": {"host_band_gap_eV": 0.84, "stable_charges": [0, -1], "further_charges_may_be_stable": true, "transition_levels": [{"charges": "0/-1", "above_valence_band_eV": null, "below_conduction_band_eV": null}]}}, "DD-RSH-CAM": {"method": {"name": "DD-RSH-CAM supercell at one k-point, with the atoms relaxed from where r²SCAN+rVV10 left them after a search in PBEsol, and also from where the other hybrid did, and corrected for its size, with r²SCAN+rVV10's changes of energy in a larger supercell of 95 atoms at four k-points", "program": "Our DFT code, after the semilocal runs in VASP 6.6.1, with our own scripts for the search, the relaxations and the size correction", "known_error": "As it's run here, against 42 measured levels of 3d metals on a site (19 in Si or Ge), this method was 0.23 eV off on average, or 19% of the gap (89% at worst), where guessing mid-gap is 24% off. Any that it didn't find in the gap (7) count as at its edge. That missed our pass mark, since it often mistook the change from one guest to another. It gave no value for 3 more. As it's run here, 27 levels of 3d metals were 0.44 eV from measured ones on average, or 51% of their mean depth. We count that as a miss. Any that it didn't find in the gap (7) count as at its edge. It gave no value for 3 more, which may be the harder ones. For impurities of all sorts it missed our pass mark in Ge, since it lacked over a fifth of the levels and it often mistook the change from one guest to another: 30 levels were 23% of the gap off on average, and mostly too high. The tests of the method as it's run here weren't blind: the calculation, and our rules for which values count, were refined after results on those cases had been seen, though nothing was fitted to them."}, "values": {"host_band_gap_eV": 0.75, "stable_charges": [0, -1], "further_charges_may_be_stable": true, "transition_levels": [{"charges": "0/-1", "above_valence_band_eV": null, "below_conduction_band_eV": null}]}}}, "agreement": "The functionals r²SCAN+rVV10, HSE06 and DD-RSH-CAM agree that this defect can turn negative (an acceptor level), but not on whether it can also turn positive (a donor level): in r²SCAN+rVV10 it is stable at a charge of +1, 0 and −1; in HSE06 and DD-RSH-CAM at 0 and −1. A level counts here however deep it is, and needn't dope the crystal. Further charges may be stable in HSE06 and DD-RSH-CAM. No level has a value in two of them. Levels that aren't settled in HSE06 and DD-RSH-CAM are left out of this comparison, and may differ more. These results aren't independent: the hybrids start from r²SCAN+rVV10's structures and spins, or from each other's, and try no other charge, and r²SCAN+rVV10 takes HSE06's band edges.", "formation_energy_from_the_elements_in_mid_gap": {"about": "The guest comes from its element at 0 K, and any atom that it replaces returns to its own, so no compound limits their chemical potentials. The Fermi level is in the middle of HSE06's gap, and each method has its own lowest charge there. The elements have r²SCAN's structures and magnetic orders in each method, but for weak moments and moves worth under 0.05 eV, and any change that r²SCAN found in a larger supercell is added in each. Unless it's noted otherwise, the r²SCAN and rev-vdW-DF2 values are VASP's, shifted by our DFT code's difference from it on single points in r²SCAN. The HSE06 value comes from the same code and supercells as its levels, with no dispersion forces. The rev-vdW-DF2 value comes from single points in VASP on r²SCAN's structures and spins, at each charge within 0.5 eV of the lowest in r²SCAN. HSE06's and rev-vdW-DF2's formation energies haven't been checked against measurements.", "r²SCAN+rVV10": {"program": "VASP, shifted towards our DFT code", "charge": -1, "energy_eV": -0.55}, "HSE06": {"no_value": "It isn't settled in this method."}, "rev-vdW-DF2": {"program": "VASP, shifted towards our DFT code", "charge": -1, "energy_eV": 0.33}, "agreement": {"on_the_sign": "they disagree", "spread_eV": 0.88, "spread_as_percent_of_the_mean_size": 200}}, "explaining_quantities": {"about": "These are for the first supercell, and the charges that came out stable, except those whose energy is only an estimate. Each functional relaxes from the last one's structure, and stops once it's predicted to gain under 8 meV more (16 in r²SCAN, after its first step), so distances may be a few hundredths of an Å off its own minimum, or still the last one's. One k-point can split bonds that should be equal, by as much as 6% for a soft centre in a narrow gap, and so a splitting of that size doesn't show a real distortion. A guest's move off its site may be false too. Orbitals are Kohn–Sham ones at the supercell's one k-point, which misses the band edges, and count from that functional's own valence-band top with no correction for the cell's charge, so they aren't transition levels. The nearest atoms needn't all be bonded.", "host_band_edges_on_r²SCAN+rVV10's_structure_with_the_mean_potentials_aligned": {"r²SCAN+rVV10": {"valence_band_top_eV": 0.0, "conduction_band_bottom_eV": 0.59}, "HSE06": {"valence_band_top_eV": -0.17, "conduction_band_bottom_eV": 0.64}}, "host_static_permittivity_in_r²SCAN_principal_values": [14.5, 81.7, 81.7], "r²SCAN+rVV10": {"moments_and_shares": "within VASP's atomic spheres", "nearest_atoms_of_the_replaced_atom_Å": {"Se": [2.84, 2.85, 2.86, 3.07, 3.07, 3.07]}, "by_charge": {"+1": {"nearest_atoms_Å": {"Se": [2.53, 2.53, 2.54, 2.59, 2.6, 2.62]}, "guest_off_its_site_Å": 0.32, "largest_move_of_a_host_atom_Å": 0.51, "the_cell's_moment_μB": 3, "moment_on_the_guest_μB": 3.47, "highest_filled_orbital": {"eV": -0.29, "percent_on_the_guest": 1}, "lowest_empty_orbital": {"eV": 0.17, "percent_on_the_guest": 36}}, "0": {"nearest_atoms_Å": {"Se": [2.54, 2.59, 2.61, 2.7, 2.74, 2.89]}, "guest_off_its_site_Å": 0.25, "largest_move_of_a_host_atom_Å": 0.48, "the_cell's_moment_μB": 4, "moment_on_the_guest_μB": 3.99, "highest_filled_orbital": {"eV": -0.25, "percent_on_the_guest": 22}, "lowest_empty_orbital": {"eV": 0.12, "percent_on_the_guest": 35}}, "-1": {"nearest_atoms_Å": {"Se": [2.68, 2.68, 2.69, 2.83, 2.84, 2.9]}, "guest_off_its_site_Å": 0.14, "largest_move_of_a_host_atom_Å": 0.26, "the_cell's_moment_μB": 5, "moment_on_the_guest_μB": 4.4, "highest_filled_orbital": {"eV": -0.16, "percent_on_the_guest": 29}, "lowest_empty_orbital": {"eV": 1.14, "percent_on_the_guest": 1}}}}, "HSE06": {"moments_and_shares": "Hirshfeld's and Voronoi's, in our DFT code", "nearest_atoms_of_the_replaced_atom_Å": {"Se": [2.84, 2.84, 2.85, 3.06, 3.06, 3.07]}, "by_charge": {"-1": {"is_settled": false, "nearest_atoms_Å": {"Se": [2.71, 2.71, 2.71, 2.86, 2.87, 2.91]}, "guest_off_its_site_Å": 0.13, "largest_move_of_a_host_atom_Å": 0.21, "the_cell's_moment_μB": 5, "moment_on_the_guest_μB": 4.6, "highest_filled_orbital": {"eV": -0.3, "percent_on_the_guest": 1}, "lowest_empty_orbital": {"eV": 1.42, "percent_on_the_guest": 1}}}}, "DD-RSH-CAM": {"moments_and_shares": "Hirshfeld's and Voronoi's, in our DFT code", "nearest_atoms_of_the_replaced_atom_Å": {"Se": [2.84, 2.84, 2.85, 3.07, 3.07, 3.07]}, "by_charge": {"-1": {"is_settled": false, "nearest_atoms_Å": {"Se": [2.74, 2.74, 2.74, 2.88, 2.89, 2.93]}, "guest_off_its_site_Å": 0.13, "largest_move_of_a_host_atom_Å": 0.18, "the_cell's_moment_μB": 5, "moment_on_the_guest_μB": 4.72, "highest_filled_orbital": {"eV": -0.33, "percent_on_the_guest": 0}, "lowest_empty_orbital": {"eV": 1.33, "percent_on_the_guest": 1}}}}}, "structure": {"host": {"relaxed_in": "r²SCAN+rVV10", "relaxed_by": "our DFT code", "cell": {"a": 4.145, "c": 29.28}, "sites": [["Bi", "6c", 0, 0, 0.3994], ["Se", "3a", 0, 0, 0], ["Se", "6c", 0, 0, 0.2143]], "starting_structure": "a measured one from the Crystallography Open Database"}, "defect_in_r²SCAN+rVV10": {"supercell_vectors_Å": [[-10.362, 3.589, 0.0], [-4.145, -4.786, -9.76], [-6.217, -5.982, 9.76]], "the_16_nearest_atoms_from_the_guest_by_charge_Å": {"+1": [["Se", -1.72, -0.99, 1.58], ["Se", 0.0, 1.99, 1.57], ["Se", 1.73, -1.0, 1.58], ["Se", -1.84, 1.07, -1.48], ["Se", 0.02, -2.15, -1.46], ["Se", 1.87, 1.09, -1.48], ["Bi", -2.07, 3.53, 0.31], ["Bi", 2.07, 3.54, 0.31], ["Bi", 4.1, 0.0, 0.32], ["Bi", -4.1, 0.01, 0.31], ["Bi", -2.03, -3.56, 0.32], ["Bi", 2.05, -3.56, 0.32], ["Bi", 2.06, -1.21, -3.54], ["Bi", -2.08, -1.21, -3.56], ["Bi", 0.01, 2.4, -3.57], ["Se", -0.01, 4.78, -1.62]], "0": [["Se", -1.74, -1.04, 1.52], ["Se", 1.83, 1.03, -1.52], ["Se", 1.78, -1.1, 1.56], ["Se", -1.92, 1.06, -1.58], ["Se", -0.03, 2.18, 1.65], ["Se", -0.01, -2.37, -1.66], ["Bi", 2.01, 3.51, 0.29], ["Bi", -2.06, 3.5, 0.28], ["Bi", 4.08, -0.05, 0.26], ["Bi", -4.1, -0.02, 0.24], ["Bi", -2.03, -3.59, 0.22], ["Bi", 2.04, -3.6, 0.23], ["Bi", -0.01, 2.35, -3.62], ["Bi", 2.04, -1.27, -3.6], ["Bi", -2.08, -1.26, -3.62], ["Se", -0.04, 4.74, -1.69]], "-1": [["Se", -1.9, -1.12, 1.53], ["Se", 1.9, -1.12, 1.52], ["Se", 0.0, 2.2, 1.54], ["Se", 1.95, 1.11, -1.73], ["Se", -1.95, 1.12, -1.73], ["Se", 0.0, -2.31, -1.75], ["Bi", 2.03, 3.51, 0.14], ["Bi", -2.04, 3.51, 0.15], ["Bi", -4.08, -0.03, 0.15], ["Bi", 4.09, -0.04, 0.14], ["Bi", -2.05, -3.54, 0.15], ["Bi", 2.06, -3.55, 0.15], ["Bi", 2.08, -1.22, -3.7], ["Bi", 0.01, 2.37, -3.73], ["Bi", -2.07, -1.22, -3.72], ["Se", 4.13, 2.37, 1.69]]}}}, "notes": {"on all the methods": ["Charges from +4 to −2 were calculated, in a supercell of 50 atoms whose images lie 11.0 Å apart. There, at one mean-value k-point, away from Γ, VASP relaxed 61 defect structures with PBEsol, and then, with r²SCAN+rVV10, the best at each charge that the defect held. A relaxation stops, often at its first step in the second functional, once it is predicted to gain under 4 meV more in the first or 8 meV in the second (16 after its first step), and that gain is counted. One that runs out of steps may have up to 50 meV left. The size correction (after Kumagai and Oba) uses a static permittivity of 15 to 82 by axis. Of the structures in PBEsol, 12 began from random distortions, at charges of +1, 0 and −1. Where PBEsol left other forms near the best there, the lowest few were relaxed in r²SCAN+rVV10 too. Last, one in PBEsol began from the best structure of a nearby charge. That stage found no clearly lower state that is counted. Since the first supercell's size can decide between close structures, one more of them, at a charge of 0, was relaxed in r²SCAN+rVV10 in a larger one too. No clearly lower state came of that.", "Only the nearest neighbours are listed, so longer bonds may be left out.", "Every value leaves out spin–orbit coupling, which in r²SCAN+rVV10 narrows the host's gap by 0.55 eV (91%).", "The host was relaxed with its symmetry kept. On a coarser k-mesh that both codes took, VASP's gap with the supercell's PAW files differs from our DFT code's in HSE06 by +0.001 eV (+0.1%), and in DD-RSH-CAM by +0.022 eV (+3.0%).", "DD-RSH-CAM's share of exact exchange comes from the electronic permittivity in r²SCAN, and wasn't made self-consistent. Fitted to the screening in the random-phase approximation on r²SCAN's bands, its inverse range is 1.19 Å⁻¹.", "Spin–orbit coupling closes the host's gap in r²SCAN, or nearly does, and may invert its bands, so that gap's change may understate how far the edges move.", "The search can still miss a lower structure. In 91 settled defects of a random sample, twelve further random starting structures at each charge that they held lowered the least energy at some Fermi level by over 0.1 eV in 11, in r²SCAN's first supercell. The median of those falls was 0.4 eV (17% of the gap), and the largest 1.9 eV. Counting unstable charges too, 27 of 424 states fell by over 0.1 eV. This record's values include no such further random structures.", "To scale any error here, 0.1 eV is 12% of this crystal's gap in HSE06. The tests and other runs of ours that the methods' notes cite mostly used earlier builds of the programs."], "on r²SCAN+rVV10": ["Aligned by the mean electrostatic potential, HSE06's valence-band top lies 0.17 eV below r²SCAN+rVV10's, and its conduction-band bottom 0.05 eV above r²SCAN+rVV10's, whose gap is 0.59 eV with the supercell's settings. Unless it is said below, a deep level stays put while those edges move, so its depth changes by that edge's shift.", "With r²SCAN+rVV10, VASP also relaxed the states that are stable or nearly so in a larger supercell, of 95 atoms whose images lie 14.3 Å apart, and corrected them likewise. That changed their energies by +0.18 eV at +1, +0.12 eV at 0 and +0.08 eV at −1. In that cell they and the perfect crystal were last relaxed with four k-points in place of one, which by itself changed their energies by up to 0.18 eV. The results include those changes, while the structures are the first cell's. Any other charge takes the change of the nearest one that was repeated. Counting from the valence-band top, the first cell alone gave (+1/0) at 0.08 eV; (0/−1) at 0.14 eV.", "At a charge of +1, with three unpaired electrons and 85% of the atoms' spin on one Mn, it has 6 Se at 2.53 to 2.62 Å, where Bi had 6 Se at 2.85 to 3.08 Å, and lies 0.3 Å off the site. At a charge of 0, with four unpaired electrons and 90% of the atoms' spin on one Mn, it has 6 Se at 2.54 to 2.89 Å, where Bi had 6 Se at 2.85 to 3.08 Å, and lies 0.3 Å off the site. At a charge of −1, with five unpaired electrons and 95% of the atoms' spin on one Mn, it has 6 Se at 2.68 to 2.90 Å, where Bi had 6 Se at 2.85 to 3.08 Å.", "Where Mn has a partly filled d or f shell, its levels are less sure, since r²SCAN misplaces such a shell.", "No formation energy is given at a charge of +4, +2 or −2, where the spin that lay lowest in PBEsol had some of its charge in a band, so that the one that was kept may be an excited state.", "The level (+1/0) lies inside r²SCAN's own valence band, and would leave the gap if it moved with that edge to HSE06's. The level (+1/0) lies so near the valence-band top that the charge +1 may not be stable. The charge 0 is stable by only 0.04 eV, which is within this method's error, so it may not be stable at all.", "The chemical potentials rest on energies at 0 K in r²SCAN+rVV10, by our DFT code, of the elements, the host and any competing phases, each relaxed within its symmetry and searched for lower magnetic states in small cells. Those phases were picked from lists of known and predicted crystals by earlier calculations and learned potentials' estimates, so one may have been missed. Unmeasured cells that seem to be only the host with a little of the guest weren't counted."], "on HSE06": ["Our DFT code then relaxed the perfect cell and nine of the defect's structures in HSE06, on the same lattice but without dispersion forces. The perfect cell's atoms moved by up to 0.03 Å, which gained 0.04 eV, and the defect's structures were given the same moves beforehand. The valence-band top and the gap of 0.84 eV are HSE06's by our DFT code for the crystal's own cell, whose atoms were relaxed likewise, but on a k-mesh and with its symmetry kept. That widened the gap by 0.03 eV.", "At each structure's end our DFT code searched for a lower electronic state, with the net spin free. The atoms were held in that search, so it can miss a state that is lower only once they have moved. At a charge of +2 it found a state 2.60 eV lower, with a net moment of 2.0 μB, which isn't counted, since a carrier is in a band or a wide orbital there, which gains too much by exchange with itself in so small a cell. At a charge of −2 it found a state 3.27 eV lower, with a net moment of 4.0 μB, which isn't counted, since a carrier is in a band or a wide orbital there, which gains too much by exchange with itself in so small a cell.", "With r²SCAN+rVV10, VASP also relaxed the states that are stable or nearly so in a larger supercell, of 95 atoms whose images lie 14.3 Å apart, and corrected them likewise. That changed their energies by +0.18 eV at +1, +0.12 eV at 0 and +0.08 eV at −1. In that cell they and the perfect crystal were last relaxed with four k-points in place of one, which by itself changed their energies by up to 0.18 eV. HSE06 wasn't run in that cell, and its energies at those charges are given the same changes. Any other charge takes the change of the nearest one that was repeated.", "As the Fermi level rises through the gap, the defect's charge goes from 0 to −1. (0/−1) isn't settled: at a charge of 0, a further hole may well be held like the one before it, but this method can't show by how much. It isn't known whether the defect can turn positive.", "Counting from the valence-band top, the study from r²SCAN+rVV10's energies, in HSE06's gap of 0.81 eV on r²SCAN's structure, has (+1/0) at 0.02 eV; (0/−1) at 0.10 eV.", "At a charge of −1, with five unpaired electrons and 92% of the atoms' spin on one Mn, it has 6 Se at 2.71 to 2.91 Å, where Bi had 6 Se at 2.84 to 3.07 Å.", "In HSE06 some of the charge is in a band at a charge of +4, so that state is left out.", "The defect's own relaxation in HSE06 gained 0.07 eV at +2, 0.02 eV at +1, 0.02 eV at 0, 0.03 eV at −1 and 0.08 eV at −2.", "Where Mn has a partly filled d or f shell, its levels are less sure, since its starting structures and spins come from semilocal functionals, and a hybrid too can misplace such a shell.", "These further numbers aren't settled. By HSE06's own states, at +4, +2, +1, 0, −1 and −2, (0/−1) lies 0.14 eV inside the valence band."], "on DD-RSH-CAM": ["Our DFT code then relaxed the perfect cell and eleven of the defect's structures in DD-RSH-CAM, on the same lattice but without dispersion forces. The perfect cell's atoms moved by up to 0.01 Å, which gained 0.01 eV, and the defect's structures were given the same moves beforehand. The valence-band top and the gap of 0.75 eV are DD-RSH-CAM's by our DFT code for the crystal's own cell, whose atoms were relaxed likewise, but on a k-mesh and with its symmetry kept. That widened the gap by 0.02 eV. DD-RSH-CAM's share of exact exchange falls from 100% at short range to 6% at long range, which is the inverse of the crystal's electronic permittivity, and is half way between at 0.4 Å.", "At each structure's end our DFT code searched for a lower electronic state, with the net spin free. The atoms were held in that search, so it can miss a state that is lower only once they have moved. For the states that count it found none more than 0.03 eV lower.", "At a charge of +1 the defect was also relaxed from the structure and spin that it has in HSE06, which gave no clearly lower state that it holds tightly. At a charge of 0 the defect was also relaxed from the structure and spin that it has in HSE06, which gave no clearly lower state that it holds tightly.", "With r²SCAN+rVV10, VASP also relaxed the states that are stable or nearly so in a larger supercell, of 95 atoms whose images lie 14.3 Å apart, and corrected them likewise. That changed their energies by +0.18 eV at +1, +0.12 eV at 0 and +0.08 eV at −1. In that cell they and the perfect crystal were last relaxed with four k-points in place of one, which by itself changed their energies by up to 0.18 eV. DD-RSH-CAM wasn't run in that cell, and its energies at those charges are given the same changes. Any other charge takes the change of the nearest one that was repeated.", "As the Fermi level rises through the gap, the defect's charge goes from 0 to −1. (0/−1) isn't settled: at a charge of 0, a further hole may well be held like the one before it, but this method can't show by how much. It isn't known whether the defect can turn positive.", "Counting from the valence-band top, the study from r²SCAN+rVV10's energies, in HSE06's gap of 0.8 eV, has (+1/0) at 0.02 eV; (0/−1) at 0.10 eV. That puts (+1/0) 0.79 eV and (0/−1) 0.71 eV below HSE06's conduction-band bottom.", "At a charge of −1, with five unpaired electrons and 94% of the atoms' spin on one Mn, it has 6 Se at 2.74 to 2.93 Å, where Bi had 6 Se at 2.85 to 3.08 Å.", "In DD-RSH-CAM some of the charge is in a band at a charge of +4, +2, +1, 0 and −2, so those are left out.", "The defect's own relaxation in DD-RSH-CAM gained 0.05 eV at −1.", "Where Mn has a partly filled d or f shell, its levels are less sure, since its starting structures and spins come from semilocal functionals, and a hybrid too can misplace such a shell.", "These further numbers aren't settled. A state at a charge of 0 isn't counted, since some of the charge is in a band. If it is counted, then by DD-RSH-CAM's own states, at +4, +2, +1, 0, −1 and −2, (0/−1) lies 0.23 eV inside the valence band. The energy of so spread a hole depends on the cell. At its one k-point, the perfect crystal's highest filled level lies 0.35 eV below the valence-band top, and the hole gains up to 0.11 eV by exchange with itself."]}, "run_times": ["HSE06 single point, with a search for lower states, in our DFT code (50 atoms): 756 s on 8 vCPUs (Intel Xeon).", "HSE06 relaxation, with a search for lower states, in our DFT code, 10 runs (50 atoms): 566 to 4,758 s each on 8 vCPUs (AMD EPYC, Intel Xeon).", "HSE06 band edges of the host in our DFT code, 2 runs (5 atoms): 11 to 29 s each on 16 vCPUs (AMD EPYC, Intel Xeon).", "HSE06 relaxation of the host's own cell in our DFT code (5 atoms): 45 s on 8 vCPUs (Intel Xeon).", "DD-RSH-CAM single point, with a search for lower states, in our DFT code (50 atoms): 324 s on 8 vCPUs (AMD EPYC).", "DD-RSH-CAM relaxation, with a search for lower states, in our DFT code, 12 runs (50 atoms): 803 to 6,429 s each on 8 vCPUs (AMD EPYC, Intel Xeon).", "DD-RSH-CAM band edges of the host in our DFT code, 2 runs (5 atoms): 11 to 12 s each on 16 vCPUs (AMD EPYC).", "DD-RSH-CAM relaxation of the host's own cell in our DFT code (5 atoms): 32 s on 8 vCPUs (AMD EPYC).", "HSE06 single point of a reference in our DFT code, 2 runs (2 to 29 atoms): 48 to 716 s each on 8 vCPUs (AMD EPYC, Intel Xeon).", "r²SCAN+rVV10 single point, with a search for lower states, in our DFT code, 4 runs (50 atoms): 56 to 410 s each on 8 vCPUs (AMD EPYC, Intel Xeon).", "r²SCAN+rVV10 single point of a reference in our DFT code, 2 runs (2 to 29 atoms): 7 to 79 s each on 8 vCPUs (AMD EPYC, Intel Xeon)."]}